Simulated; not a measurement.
{"formula": "SrAu5", "space_group": "F-43m", "property": "optical response and colour of a metal", "method": {"name": "r²SCAN", "program": "dft", "known_error": "In our tests on 21 metals, its reflectance near 633 nm missed the measured one by 4 percentage points in the median, but by 19 to 28 in copper, TiN and AuAl₂, and in an earlier test by 38 in VN."}, "notes": ["The spectrum is that of independent particles, without local fields or spin–orbit coupling. The free electrons' damping isn't calculated, but taken as 0.1 eV. The transitions between bands are smeared by 0.1 eV, and their lifetimes, which would smooth peaks and dips, are left out.", "A reflectance is a flat surface's at normal incidence, and the colour is that of its mirror reflection in daylight. They and ε are means over polarisations. The film is free-standing and has that mean ε, and the sunlight is AM1.5G. The sphere is far smaller than the wavelength, and a value for a range is a mean over photon energy. The dip is the lowest clear local minimum from 390 to 750 nm, and its place is only rough.", "r²SCAN puts the filled d bands of Au too high, so any transitions from them begin too low, in a true metal by some tenths of an eV.", "The lowest plasmon is taken as the first energy at which ε₁ rises through zero with an ε₂ under 2, or under 5 if that zero is sharp."], "caution": "The crystal's structure or ground state is in some doubt; see the notes after the results.", "structure": {"cell": {"a": 7.895}, "sites": [["Sr", "4a", 0, 0, 0], ["Au", "4c", 0.25, 0.25, 0.25], ["Au", "16e", 0.6245, 0.6245, 0.6245]], "relaxed_in": "r²SCAN", "starting_structure": "a guess, made by putting other elements into another crystal's structure, and relaxing or resizing it with learned potentials"}, "values": {"unscreened_plasma_energy_of_free_electrons_eV": 4.33, "lowest_plasmon_eV": null, "interband_onset_eV": null, "reflectance_percent": {"450 nm": 57, "550 nm": 55, "633 nm": 61, "650 nm": 62}, "permittivity_at_633_nm": {"ε1": -7.2, "ε2": 18}, "dip_in_reflectance": {"wavelength_nm": 500, "reflectance_percent": 52}, "interband_ε2": {"0.5 eV": 85, "0.75 eV": 26, "1 eV": 19, "1.25 eV": 20, "1.5 eV": 29, "2 eV": 17, "3 eV": 9.4, "5 eV": 4.4}, "plasmonic_quality_−ε1/ε2_at_633_nm": 0.41, "colour_CIELAB": {"L*": 79, "a*": 5, "b*": 0, "C*": 5}, "sunlight_absorbed_by_an_opaque_piece_percent": 40, "daylight_through_a_10_nm_film_percent": 28, "absorption_of_a_small_sphere_in_water_um2_per_um3": {"400 to 700 nm": 20, "700 to 1350 nm": 5.4}, "mean_interband_ε2_from_800_to_2500_nm": 29}, "ground_state": {"method": "r²SCAN", "program": "dft", "energy_above_hull_meV_per_atom": 29, "magnetic_order": "none"}, "notes_on_the_results": {"notes": ["The mean ε₁ first rises through zero at 1.19 eV, but with an ε₂ of 20 that is too damped to count as a plasmon. The mean ε has no plasmon up to 22 eV.", "Up to 8 eV, the mean ε₂ of the transitions between bands has a local peak of 34 at 1.6 eV. It is already over 1 at 0.3 eV, the lowest energy that is looked at, so no onset is given.", "The absorption of a small sphere of it in water has no strong, clear peak between 0.5 and 5 eV, but rises to 89 μm² per μm³ by 5 eV. The sphere's plasmon needs ε₁ near −3.5 and a small ε₂.", "The remaining notes are on the crystal's structure and ground state.", "The crystal lies 29 meV per atom above another structure of this formula, a measured one (COD 1510572) in space group P6/mmm."]}, "run_times": {"this_property": ["r²SCAN single point with independent-particle optics (6 atoms, 8×8×8 k-mesh, 94 bands, k·p interpolation between the k-points): 52 s on 4 vCPUs (Intel Xeon)."]}}